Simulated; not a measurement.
{"formula": "Zr2TiNiPd3As4", "space_group": "Pm", "property": "plasma frequency and Fermi velocity", "method": {"name": "r²SCAN", "program": "The DFT code and BoltzTraP2 26.3.1", "known_error": "In our tests on 28 metals, its plasma frequencies missed the measured ones by 13% in the median and were mostly too high, most of all in the magnets Fe and FeSn, at 1.7 and 2.6 times the measured."}, "notes": ["BoltzTraP2 interpolated the bands from 774 irreducible k-points. The sums over the Fermi surface are at 300 K, without spin–orbit coupling. The plasma frequency is Drude's, unscreened. All electrons are taken to have one mean free path λ, which isn't calculated. Correlations that make electrons heavier are left out."], "caution": "Some of these results are doubtful; see the notes after them.", "structure": {"cell": {"a": 6.466, "b": 3.832, "c": 7.618, "beta": 91.82}, "sites": [["Zr", "1a", 0, 0, 0], ["Zr", "1b", 0.0768, 0.5, 0.3772], ["Ti", "1a", 0.5045, 0, 0.8785], ["Ni", "1b", 0.6877, 0.5, 0.1278], ["Pd", "1a", 0.397, 0, 0.2607], ["Pd", "1a", 0.8959, 0, 0.6227], ["Pd", "1b", 0.1778, 0.5, 0.7485], ["As", "1a", 0.3255, 0, 0.5775], ["As", "1a", 0.7832, 0, 0.3011], ["As", "1b", 0.3073, 0.5, 0.0614], ["As", "1b", 0.7612, 0.5, 0.8185]], "relaxed_in": "r²SCAN", "starting_structure": "a calculated one from the Open Quantum Materials Database"}, "values": {"plasma_frequency_eV": 0.96, "rms_fermi_velocity_1e5_m_per_s": 2.45, "resistivity_times_mean_free_path_1e-16_ohm_m2": 139, "lowest_plasma_frequency_eV": 0.77, "highest_plasma_frequency_eV": 1.06, "resistivity_times_mean_free_path_along_best_axis_1e-16_ohm_m2": 107, "resistivity_times_mean_free_path_along_worst_axis_1e-16_ohm_m2": 210}, "ground_state": {"method": "r²SCAN", "program": "dft", "energy_above_hull_meV_per_atom": 19, "magnetic_order": "none"}, "notes_on_the_results": {"notes": ["The plasma frequency is 1.06 eV along b, 1.01 at 12° from [101] and 0.77 at 3° from [10−1], with a root mean square of 0.96. On their own k-mesh, these sums have 0.10 states per eV and atom at the Fermi level.", "The resistivity times λ is 107 × 10⁻¹⁶ Ω m² along b, 134 at 15° from [101] and 210 at 5° from [10−1], with a harmonic mean of 139.", "In this method it has few carriers, whose number rests on a slight overlap of the bands, so these figures are only rough."]}, "run_times": {"this_property": ["r²SCAN single point with band energies, 5 runs (11 atoms, 240 k-points): from 19 s (bands at 109 k-points) to 42 s (bands at 774 k-points) on 16 vCPUs (AMD EPYC), summing to 2.6 min.", "BoltzTraP2, band interpolation and Boltzmann transport, 3 runs (11 atoms, 4 bands): from 3 s (109 irreducible k-points) to 5 s (774 irreducible k-points) on 4 vCPUs (AMD EPYC), summing to 11 s.", "Together these used 42 vCPU-minutes."]}}